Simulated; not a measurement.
{"formula": "KNaSiF6", "space_group": "Pnma", "property": "electronic permittivity and Born charges", "method": {"name": "HSE06 perturbation theory, with the ions held, on the structure from r²SCAN", "program": "dft", "known_error": "In our tests of HSE06 on 19 crystals without moments, the electronic permittivity was typically 2% from the measured one, and at worst 35% too low."}, "notes": ["The indices and the reflectance, at normal incidence, hold well below the gap and above the vibrations, and the polarisability is by Clausius and Mossotti's relation. A single permittivity is a mean over directions, and the single index and the reflectance follow from the mean electronic permittivity. The principal indices are listed lowest first, and the birefringence is their spread.", "Tensors have x along a and y in the plane of a and b, and a Born tensor is that of the atom at its site's listed position, with a row for each direction of the field. An element's sites are numbered in the structure's order.", "The remaining notes are on the crystal's structure and ground state.", "The gap of a halide in r²SCAN is typically 25 to 35% too narrow, by our tests."], "caution": "Some of these results are doubtful; see the notes after them.", "values": {"electronic_permittivity": 1.79, "refractive_index": 1.34, "principal_refractive_indices": [1.337, 1.34, 1.341], "birefringence": 0.004, "reflectance_below_the_gap": 0.021, "electronic_polarisability_Å3_per_formula_unit": 6.04, "electronic_permittivity_tensor": [[1.8, 0, 0], [0, 1.8, 0], [0, 0, 1.79]], "born_charges_e": [{"site": "K", "mean": 1.19, "tensor": [[1.18, 0, -0.03], [0, 1.16, 0], [-0.03, 0, 1.22]]}, {"site": "Na", "mean": 1.09, "tensor": [[1.08, 0, -0.01], [0, 1.13, 0], [-0.03, 0, 1.06]]}, {"site": "Si", "mean": 3.35, "tensor": [[3.4, 0, 0.03], [0, 3.38, 0], [0.08, 0, 3.26]]}, {"site": "F1", "mean": -0.96, "tensor": [[-1.0, 0, -0.3], [0, -0.79, 0], [-0.29, 0, -1.08]]}, {"site": "F2", "mean": -0.93, "tensor": [[-0.93, 0, -0.32], [0, -0.77, 0], [-0.3, 0, -1.09]]}, {"site": "F3", "mean": -0.94, "tensor": [[-0.93, -0.23, 0.14], [-0.25, -1.04, 0.19], [0.14, 0.18, -0.84]]}, {"site": "F4", "mean": -0.93, "tensor": [[-0.94, -0.19, -0.14], [-0.17, -1.02, -0.13], [-0.12, -0.12, -0.84]]}]}, "structure": {"cell": {"a": 9.34, "b": 5.397, "c": 9.606}, "sites": [["K", "4c", 0.0216, 0.25, 0.1744], ["Na", "4c", 0.3754, 0.25, 0.9486], ["Si", "4c", 0.2298, 0.25, 0.5781], ["F", "4c", 0.1096, 0.25, 0.4424], ["F", "4c", 0.3479, 0.25, 0.7112], ["F", "8d", 0.1307, 0.0269, 0.654], ["F", "8d", 0.1754, 0.5273, -0.0056]], "relaxed_in": "r²SCAN", "starting_structure": "a measured one from the Crystallography Open Database"}, "ground_state": {"method": "r²SCAN", "program": "dft", "energy_above_hull_meV_per_atom": 6, "magnetic_order": "none"}, "notes_on_the_results": {"notes": ["The structure's stability wasn't tested in HSE06. In r²SCAN a vibration at Γ is imaginary, at 53i cm⁻¹."]}, "run_times": {"this_property": ["HSE06 single point (36 atoms, 8 k-points): 65 s on 16 vCPUs (Intel Xeon).", "HSE06 DFPT permittivity and Born charges with their ground state (36 atoms, 8 k-points, further k-points of its own for the field's response): 3.1 min on 16 vCPUs (Intel Xeon).", "Together these used 67 vCPU-minutes."]}}